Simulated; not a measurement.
{"formula": "MoCl3", "space_group": "P-31c", "property": "refractive index and optical absorption", "method": {"name": "r²SCAN+U+rVV10 by independent particles, moved to HSE06's gap, without excitons, local fields, phonons or spin–orbit coupling", "program": "dft", "known_error": "We have no test on magnets, and in our tests on 54 other crystals with direct gaps over 1.2 eV, it missed the refractive index measured below the gap by 3% on average."}, "notes": ["In a magnet one shift for all transitions is crude, and those within an ion's own shell, which colour many such crystals, are missing. Local fields would lower the index and the absorption most for light polarised perpendicular to its layers. In our tests on four layered semiconductors, that index less the one within the layers was 0.2 to 0.6 too high, so a large birefringence may be half the real one, and a small one many times too small or of the wrong sign.", "The onsets share the error of HSE06's gap. In our one test on a magnet of a 4d or 5d metal HSE06's gap was about 2 eV wider than the measured one, and in 44 magnetic insulators of 3d metals it missed by 0.7 eV on average.", "Coordinates of k are in the reciprocal axes of the conventional cell.", "The remaining notes are on the crystal's structure and ground state.", "r²SCAN+U+rVV10 can choose the wrong magnetic order, or give one to a crystal that really has none."], "caution": "The crystal's structure or ground state is in some doubt; see the notes after the results.", "values": {"refractive_index_at_long_wavelengths": 2.05, "electronic_permittivity": 4.22, "refractive_index_at_589_nm": 2.13, "refractive_index_at_589_nm_by_polarisation": {"across c": 2.16, "along c": 2.07}, "birefringence_at_long_wavelengths": 0.069, "birefringence_at_589_nm": 0.084, "abbe_number": 18, "onset_of_direct_absorption_at_1_per_μm_eV": 3.69, "onset_above_band_gap_eV": 0.07, "onset_of_direct_absorption_at_10_per_μm_eV": 3.82, "direct_absorption_at_589_nm_per_μm": 0, "efficiency_of_an_ideal_solar_cell_0.5_μm_thick_by_direct_absorption_percent": 0.6}, "structure": {"cell": {"a": 6.193, "c": 11.684}, "sites": [["Mo", "2a", 0, 0, 0.25], ["Mo", "2c", "1/3", "2/3", 0.25], ["Cl", "12i", 0.0106, 0.3335, 0.1293]], "relaxed_in": "r²SCAN+U+rVV10 (U = 2.7 eV on Mo)", "starting_structure": "a measured one from the Crystallography Open Database"}, "ground_state": {"method": "r²SCAN+U+rVV10", "program": "dft", "energy_above_hull_meV_per_atom": 0, "magnetic_order": "antiferromagnetic"}, "notes_on_the_results": {"notes": ["Every transition is moved down by 0.13 eV, which makes the least direct gap 3.68 eV, as in HSE06. The band gap in HSE06 is 3.62 eV, and without phonons nothing is absorbed between the two.", "The transition across r²SCAN+U+rVV10's least direct gap, at a point near k = (0.42, −0.21, 0.34), is weak: its Kane energy 2|p|²/m is 0.03 eV, as a mean over polarisations (0.04 across c and 0.00 along c). The first transition at that point whose mean Kane energy is 1 eV or more lies 1.79 eV higher.", "The polarisations' onsets lie close together: their spread, from where one reaches 1 per μm to where all do, is 0.03 eV.", "Up to 11 eV, the mean ε₂, smoothed, has 6 peaks, of which the lowest in energy and the most prominent are 1.6 at 4.3 eV, 5.4 at 5.0 eV, 7.3 at 6.1 eV and 6.0 at 6.8 eV.", "The remaining notes are on the crystal's structure and ground state.", "Its volume ends 9% larger than in the measured structure from which it began, which is beyond the usual error.", "The crystal's relaxation began in space group C2/c with 16 atoms in the primitive cell, and ended within 0.03 Å of the higher symmetry of space group P-31c.", "The gap in r²SCAN+U+rVV10 may be too narrow, but a U on Mo or W can also open a gap in a crystal that is really a metal."]}, "run_times": {"this_property": ["HSE06 single point with band energies (16 atoms, 18 k-points, bands at 10 k-points, spin-polarised): 92 s on 16 vCPUs (AMD EPYC).", "PBEsol+U single point (16 atoms, 12 k-points, spin-polarised): 18 s on 4 vCPUs (AMD EPYC).", "HSE06 single point (16 atoms, 18 k-points, spin-polarised): 1.9 min on 16 vCPUs (AMD EPYC).", "r²SCAN+U+rVV10 single point with independent-particle optics, 2 runs (16 atoms, 108 k-points, spin-polarised): 83 s (1 k-point for the optics, 57 empty bands) and 12 min (92 empty bands) on 16 vCPUs (AMD EPYC).", "Together these used 4.6 vCPU-hours."]}}